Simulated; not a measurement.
{"formula": "Sb4Te3", "space_group": "R-3m", "property": "Seebeck coefficient against doping and temperature", "of": {"carriers": "electrons"}, "method": {"name": "Boltzmann equation at a constant relaxation time, on r²SCAN's bands with spin–orbit coupling and without rVV10", "program": "The DFT code and BoltzTraP2 26.3.1", "known_error": "In our tests on six undoped semimetals at 300 K, it had the wrong sign in four, and missed the measured coefficients by 9 to 177 μV/K. In later tests with the DFT code on ScAs and WSi₂, whose bands overlap by over 1 eV, it had the right signs, and missed their small coefficients by up to 7 μV/K. In our tests on 18 doped crystals with gaps under 1 eV in r²SCAN, it missed 76 measured coefficients by 24 μV/K in the median, and nine in ten by under 100."}, "notes": ["BoltzTraP2 interpolated the bands from 662 k-points that symmetry leaves distinct, and misses further points near the edges by about 17 meV.", "The undoped values hang on the gap, and the coefficient above all on the assumption that electrons and holes have the same relaxation time.", "Each mass is that of one parabolic band with as many electrons and the same conductivity or Seebeck coefficient. Those are of the electrons alone, and count the undoped crystal's own among them.", "The values without an axis are for grains of all orientations side by side.", "While one sign of carrier conducts, the coefficient depends on how the relaxation time changes with energy, and not on its length. The second set of values has scattering in proportion to the density of states, which in doped crystals missed measurements by more, nearly always falling short, and sometimes had the wrong sign.", "The highest power factor is sought among the dopings of 10¹⁷ to 10²¹ per cm³ that give the coefficient the carriers' own sign, and leave the Fermi level within 0.5 eV of the gap.", "Doping only moves the Fermi level in the static crystal's bands, which is crude at 10²¹ per cm³. Phonon drag and polarons are left out, and whether the crystal can be so doped or so heated isn't calculated.", "The remaining notes are on the crystal's structure and ground state.", "The ground state's two gaps alone don't show whether spin–orbit coupling has inverted the bands."], "caution": "Some of these results are doubtful; see the notes after them.", "values": {"seebeck_coefficient_microvolt_per_K": null}, "structure": {"cell": {"a": 4.304, "c": 42.137}, "sites": [["Sb", "6c", 0, 0, 0.1485], ["Sb", "6c", 0, 0, 0.2868], ["Te", "3a", 0, 0, 0], ["Te", "6c", 0, 0, 0.4201]], "relaxed_in": "r²SCAN+rVV10", "starting_structure": "a calculated one from the Materials Cloud three-dimensional crystals database, as copied in the data set Massive Atomic Diversity"}, "ground_state": {"method": "r²SCAN+rVV10", "program": "dft", "energy_above_hull_meV_per_atom": 6, "magnetic_order": "none"}, "notes_on_the_results": {"notes": ["The interpolation misses further points near the edges by about 17 meV, which is more than our check allows. So the figures are only a guide, and aren't counted as this crystal's values.", "The undoped crystal's own electrons and holes change the coefficient by 10 μV/K or more up to 10¹⁹ per cm³ at 300 K, up to 10²⁰ at 600 K and up to 10²⁰ at 900 K, and the second set's often at heavier doping and lower temperature too. Those values, of which some even have their sign reversed, hang on the gap, and on giving electrons and holes the same relaxation time. r²SCAN usually makes a gap too narrow. HSE06 gives these bands a gap of 0.11 eV.", "The bands have a gap of 0.06 eV, against an overlap of 0.09 eV without spin–orbit coupling. A narrow gap or an overlap can change much with the method, and these results with it.", "Within 0.3 eV of their bottom, the conduction bands have minima at Γ (one valley), at a point near k = (0.05, 0.05, 1.5) (6 valleys, 0.04 eV higher), at the zone-boundary point k = (0, 0.5, 1) (3 valleys, 0.05 eV higher), at a point near k = (0.13, 0, 0.44) (6 valleys, 0.07 eV higher) and further off at other points. Here k is in the reciprocal axes of the conventional cell. Valleys with a barrier of under 15 meV between them count as one.", "If the real crystal has a gap, even HSE06 may leave it too narrow or closed, since the structure was relaxed without one, which can move the bonds that set it.", "The remaining notes are on the crystal's structure and ground state.", "The ground state's bands, in r²SCAN+rVV10, touch or overlap only slightly, and that functional can close a real gap."]}, "run_times": {"this_property": ["r²SCAN single point, 2 runs (7 atoms): 5 s (49 k-points) and 9 s (196 k-points) on 4 vCPUs.", "r²SCAN single point with band energies, 4 runs (7 atoms, 98 k-points): from 12 s (bands at 50 k-points) to 18 s (bands at 89 k-points) on 4 vCPUs (Intel Xeon), summing to 55 s.", "r²SCAN single point with band energies (7 atoms, 98 k-points, bands at 341 k-points): 10 s on 16 vCPUs (AMD EPYC).", "r²SCAN+SOC single point with band energies, 4 runs (7 atoms, 100 k-points): from 10 s (bands at 24 k-points) to 44 s (bands at 259 k-points) on 16 vCPUs (AMD EPYC), summing to 1.9 min.", "BoltzTraP2, band interpolation and Boltzmann transport (7 atoms, 8 bands, 662 irreducible k-points): 11 s on 4 vCPUs (AMD EPYC).", "BoltzTraP2, band interpolation and search for valleys (7 atoms, 8 bands, 662 irreducible k-points): 11 s on 4 vCPUs (AMD EPYC).", "Together these used 40 vCPU-minutes."]}}